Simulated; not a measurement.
{"formula": "Sr4Th3ZrN8", "space_group": "R-3m", "property": "refractive index and optical absorption", "method": {"name": "r²SCAN with spin–orbit coupling, by independent particles, with the shift that would give HSE06's gap without the coupling, and without excitons, local fields or phonons", "program": "dft", "known_error": "In our tests it missed 15 measured gaps of compounds of Tl, Pb or Bi by 0.4 eV on average, mostly too low, and eight refractive indices were 4% too high."}, "notes": ["Each transition is smeared by 0.1 eV, which limits how well an onset is placed.", "The onsets share the error of HSE06's gap. In our tests on 150 semiconductors to which it gave 1 to 4 eV, HSE06 missed the measured gap by 0.3 eV on average, and was up to about 1 eV too narrow in ionic ones.", "The remaining notes are on the crystal's structure and ground state.", "With spin–orbit coupling a gap in r²SCAN is usually too narrow, so it needn't be nearer the real one than the gap without."], "caution": "Some of these results are doubtful; see the notes after them.", "structure": {"cell": {"a": 7.282, "c": 18.12}, "sites": [["Sr", "3a", 0, 0, 0], ["Sr", "9e", 0.5, 0, 0], ["Th", "9d", 0.5, 0, 0.5], ["Zr", "3b", 0, 0, 0.5], ["N", "6c", 0, 0, 0.2371], ["N", "18h", 0.1591, 0.8409, 0.5688]], "relaxed_in": "r²SCAN", "starting_structure": "a calculated one from the Alexandria database"}, "values": {"refractive_index_at_long_wavelengths": 2.66, "electronic_permittivity": 7.05, "refractive_index_at_589_nm": 2.87, "refractive_index_at_589_nm_by_polarisation": {"across c": 2.88, "along c": 2.85}, "birefringence_at_long_wavelengths": 0.206, "birefringence_at_589_nm": 0.028, "abbe_number": null, "onset_of_direct_absorption_at_1_per_μm_eV": 1.28, "onset_above_band_gap_eV": 0.15, "onset_of_direct_absorption_at_10_per_μm_eV": 2.3, "direct_absorption_at_589_nm_per_μm": 7.2, "efficiency_of_an_ideal_solar_cell_0.5_μm_thick_by_direct_absorption_percent": 28.9}, "ground_state": {"method": "r²SCAN", "program": "dft", "energy_above_hull_meV_per_atom": 38, "magnetic_order": "none"}, "notes_on_the_results": {"notes": ["Every transition is moved up by 0.62 eV, which without the coupling would make the least direct gap 1.44 eV, as in HSE06. The coupling narrows r²SCAN's least direct gap by 0.32 eV, to 0.51 eV, which the shift makes 1.13 eV. It narrows r²SCAN's band gap by 0.32 eV, and the same change turns the 1.44 eV in HSE06 into 1.13 eV. The calculated cell is nearly 4 copies of a smaller one, whose bands it folds together, so the least direct gap here may be an indirect gap of that smaller cell.", "Some polarisation reaches 1 per μm at 1.24 eV, and at 1.72 eV all of them do, a spread of 0.48 eV. By axis, it is first reached at 1.24 eV across c and 1.72 eV along c.", "Up to 8 eV, the mean ε₂, smoothed by 0.1 eV, has a peak of 6.0 at 6.4 eV.", "Light of 589 nm lies above the direct gap, so the index there is the real part of a complex one, which we haven't tested and which can change fast with the wavelength. The mean index doesn't rise from 656 nm to 486, where it is 2.86 and 2.81, so it has no Abbe number.", "Sunlight (AM1.5G) offers 43.5 mA/cm² above the band gap of 1.13 eV, of which a film 500 nm thick on a mirror, with no reflection at its front, absorbs 37.7. With only the radiative loss of a perfect absorber with that gap, a film's efficiency would be 28.9%. That is as uncertain as the absorption near the edge.", "Without the coupling, by the same functional and shift, absorption would reach 1 per μm at 1.49 eV, which is 0.05 eV above its band gap of 1.44 eV; the spread between polarisations would be 0.42 eV; at 589 nm the absorption would be 8.4 per μm and the index 2.92; a film's efficiency would be 31.0%.", "The shift exceeds the unshifted direct gap with the coupling, so the strength of the absorption near the edge is uncertain.", "The remaining notes are on the crystal's structure and ground state.", "At its size, the gap in r²SCAN is typically 20 to 40% too narrow, by our tests, and can be under half the real one."]}, "run_times": {"this_property": ["HSE06 single point (16 atoms, 4×4×4 k-mesh): 22 s on 16 vCPUs (Intel Xeon).", "r²SCAN+SOC single point with band energies (16 atoms, 4×4×4 k-mesh, with a search for the band edges over many further k-points): 13 s on 16 vCPUs (Intel Xeon).", "r²SCAN+SOC single point with independent-particle optics (16 atoms, 5×5×5 k-mesh, 15×15×15 k-mesh for the optics, 362 bands): 20 min on 16 vCPUs (Intel Xeon).", "r²SCAN single point with independent-particle optics (16 atoms, 5×5×5 k-mesh, 15×15×15 k-mesh for the optics, 181 bands): 80 s on 16 vCPUs (Intel Xeon).", "r²SCAN single point with independent-particle optics (16 atoms, 5×5×5 k-mesh, 181 bands, k·p interpolation between the k-points): 2.0 min on 4 vCPUs (Intel Xeon).", "Together these used 5.9 vCPU-hours."]}}